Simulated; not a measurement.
{"formula": "Mn2Pd6Cu", "space_group": "P4_2/mnm", "property": "magnetocrystalline anisotropy and orbital moments", "method": {"name": "r²SCAN with spin–orbit coupling, in the projected form, by second variation, summed by tetrahedra, without the spins' canting", "program": "dft", "known_error": "On 20 ferromagnetic metals in our tests, given their measured structures and orders, it had the measured easy direction for 16 and the anisotropy constant within a factor of two for 10, but another order can reverse its sign. r²SCAN has no unique form for spins that can tilt. On 60 random magnets with small cells, in the DFT code but with smearing, older PAW data and coarser k-meshes, the spin–orbit part in its multicollinear form, which we trust less, differed from the projected form's by a median of 21%, and had the other sign for 6."}, "notes": ["These values belong to the calculated collinear order, which may well not be the real one, and another order would have others.", "The anisotropy is for 0 K, and includes the dipolar energy. We haven't tested the orbital moments against measurements.", "An element's sites are numbered as they come in the structure.", "The remaining notes are on the crystal's structure and ground state.", "A non-collinear magnetic order, of which none was calculated, may be lower.", "r²SCAN can give a metal moments that are too large, or that the real one lacks, and can choose the wrong order."], "values": {"anisotropy_constant_MJ_per_m3": 0.18, "anisotropy_energy_meV_per_magnetic_atom": 0.075, "easy_axis": "c", "direction_is_clear_of_the_k_point_error": true, "orbital_moments_μB": {"spins along c": {"Mn": 0.018, "Pd1": 0.003, "Pd2": 0.001}, "spins along a": {"Mn": 0.016, "Pd1": 0.005, "Pd2": -0.003}}}, "structure": {"cell": {"a": 8.086, "c": 3.992}, "sites": [["Mn", "4f", 0.3182, 0.3182, 0], ["Pd", "4g", 0.3539, 0.6461, 0], ["Pd", "8i", 0.0121, 0.6728, 0], ["Cu", "2a", 0, 0, 0]], "relaxed_in": "r²SCAN", "starting_structure": "a calculated one from the Alexandria database"}, "ground_state": {"method": "r²SCAN", "program": "dft", "energy_above_hull_meV_per_atom": 3, "magnetic_order": "antiferromagnetic"}, "notes_on_the_results": {"notes": ["In the calculated order, spins are parallel out to 4.16 Å, and opposed in all of the Mn–Mn pairs at 4.64 Å and in none at 5.76 Å. The real crystal's pattern can be another.", "Spin–orbit coupling is added to the collinear state by second variation. In r²SCAN the spin moments within atomic spheres are Mn ±4.14, Pd1 ±0.06 μB.", "The easy axis is c. Spins at right angles to it, along a, cost 0.075 meV per magnetic atom more, so K = 0.184 MJ/m³, to within about 0.030 from the k-points and how they are summed.", "In meV per magnetic atom, the energy along a less that along c is made of +0.053 from spin–orbit coupling in second variation with smearing, −0.024 from removing the smearing and +0.046 from the dipolar fields between the atoms (without a sample's shape). Half the change in each element's spin–orbit energy is Mn +0.089, Pd −0.038, Cu +0.010. That splits what two elements cause together equally between them, and would add up to the first part if second order were exact.", "Orbital moments are means over a site's atoms, projected on orthogonalised (Löwdin) atomic orbitals, in second variation, and positive where parallel to the atom's spin.", "The dipolar part is summed over the spin density of the run without spin–orbit coupling. It leaves out each atom's field on itself, taking an atom to be all the points that lie nearest to it.", "In its projected form, r²SCAN sees the spin density only along the direction that is being tested, so a tilt of the spins away from that direction has no exchange field. Symmetry lets the spins cant when they lie along some of these directions. The projected form leaves out the energy of that canting, which can exceed the whole anisotropy, and reverse its sign.", "The finest k-mesh has 2,000 points. The directions' energies are summed on it by tetrahedra, which have no smearing but converge more slowly with the k-mesh. The density, the spin and orbital moments and the elements' shares have a Gaussian smearing of 0.1 eV. The PAW data and the cutoff, of 528 eV, are the defaults of the DFT code."]}, "run_times": {"this_property": ["r²SCAN single point (18 atoms, 250 k-points, spin-polarised): 35 s on 16 vCPUs (Intel Xeon).", "NumPy and SciPy, dipolar sum over the spin density: 16 s on 16 vCPUs (Intel Xeon).", "r²SCAN single point with force-theorem magnetic anisotropy, continued from the converged state (18 atoms, 250 k-points, 2,000-point k-mesh for the non-self-consistent bands, spin-polarised): 7.0 min on 16 vCPUs (Intel Xeon).", "Together these used 2.1 vCPU-hours."]}}